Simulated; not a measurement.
{"formula": "C14H24Br3CoN4", "space_group": "P-1", "property": "relaxed structure and formation energy", "method": {"name": "r²SCAN+rVV10", "program": "dft", "known_error": "On molecular and organic crystals with hydrogen in our tests, none with a Hubbard U, it put 14 formation energies 0.1 eV per atom below their measured enthalpies, and made volumes 5% too small, on average. Its competing phases and elements may have used any of our builds. Put on one zero, their energies agreed within 0.13 meV per atom in nine of ten, but about one magnetic run in fifty ended in another state."}, "notes": ["The hull is built from a list of measured and predicted phases of these elements, in the same method. Most of those were relaxed by a learned potential and then loosely by DFT, which in a few left the potential's cell as it was.", "In our tests the cohesive energies of 22 transition metals missed by 0.4 eV per atom on average, and a compound carries its elements' errors in proportion.", "The formation energy leaves out zero-point energy, which matters with so much hydrogen.", "The cohesive energy is relative to free atoms, and not to free molecules.", "An organic compound can lie far above the hull and still keep, since its bonds change only over high barriers.", "The groups are judged by their atoms' distances, and leave out bonds to metals.", "A label such as N1 counts that element's sites, in the structure's order.", "Our list of phases has no other structure of this formula, so none was compared."], "caution": "Some of these results are doubtful; see the notes after them.", "structure": {"cell": {"a": 7.298, "b": 7.419, "c": 8.063, "alpha": 83.3, "beta": 83.36, "gamma": 87.25}, "sites": [["N", "2i", 0.0677, 0.8186, 0.8517], ["N", "2i", 0.1852, 0.9412, 0.1487], ["H", "2i", 0.0263, 0.7326, 0.4908], ["H", "2i", 0.0582, 0.5551, 0.6527], ["H", "2i", 0.1673, 0.3708, 0.3979], ["H", "2i", 0.1711, 0.5626, 0.9352], ["H", "2i", 0.2269, 0.0351, 0.524], ["H", "2i", 0.2365, 0.6652, 0.1995], ["H", "2i", 0.2813, 0.6568, 0.7411], ["H", "2i", 0.3922, 0.9017, 0.4079], ["H", "2i", 0.3974, 0.1447, 0.3875], ["H", "2i", 0.4261, 0.8845, 0.8882], ["H", "2i", 0.43, 0.7964, 0.2032], ["H", "2i", 0.4878, 0.6572, 0.9527], ["Co", "1a", 0, 0, 0], ["C", "2i", 0.029, 0.3273, 0.3836], ["C", "2i", 0.0413, 0.19, 0.2624], ["C", "2i", 0.1855, 0.0451, 0.2666], ["C", "2i", 0.2234, 0.6894, 0.8659], ["C", "2i", 0.3086, 0.0272, 0.4021], ["C", "2i", 0.3106, 0.7841, 0.1366], ["C", "2i", 0.3731, 0.7576, 0.9551], ["Br", "1h", 0.5, 0.5, 0.5], ["Br", "2i", 0.1929, 0.2119, 0.8228]], "relaxed_in": "r²SCAN+rVV10", "before_relaxation": {"source": "a measured one from the Crystallography Open Database", "space_group": "P-1", "cell": {"a": 7.389, "b": 7.516, "c": 8.193, "alpha": 84.65, "beta": 84.76, "gamma": 84.09}, "sites": [["N", "2i", 0.0715, 0.8163, 0.8525], ["N", "2i", 0.1906, 0.9425, 0.1461], ["H", "2i", 0.037, 0.7163, 0.515], ["H", "2i", 0.0531, 0.5652, 0.6598], ["H", "2i", 0.1392, 0.3618, 0.3979], ["H", "2i", 0.1902, 0.5758, 0.9349], ["H", "2i", 0.2388, 0.0232, 0.5049], ["H", "2i", 0.2774, 0.6813, 0.1891], ["H", "2i", 0.2777, 0.6473, 0.7628], ["H", "2i", 0.385, 0.9102, 0.3962], ["H", "2i", 0.3865, 0.1192, 0.3891], ["H", "2i", 0.4114, 0.8638, 0.8933], ["H", "2i", 0.4347, 0.8076, 0.1833], ["H", "2i", 0.4864, 0.6668, 0.948], ["Co", "1a", 0, 0, 0], ["C", "2i", 0.0198, 0.3302, 0.3819], ["C", "2i", 0.0358, 0.1906, 0.2617], ["C", "2i", 0.1858, 0.0437, 0.265], ["C", "2i", 0.2296, 0.682, 0.8706], ["C", "2i", 0.3102, 0.0222, 0.401], ["C", "2i", 0.3267, 0.7868, 0.1316], ["C", "2i", 0.3791, 0.7526, 0.9535], ["Br", "1h", 0.5, 0.5, 0.5], ["Br", "2i", 0.1756, 0.2048, 0.8307]]}}, "values": {"formation_energy_eV_per_atom": -0.183, "energy_above_hull_meV_per_atom": 146, "cohesive_energy_eV_per_atom": 4.37, "band_gap_eV": 1.71, "gap_is_direct": false, "least_direct_gap_eV": 1.83, "density_g_per_cm3": 2.11, "volume_Å3_per_atom": 9.36, "magnetic_order": "none", "covalent_groups_of_non_metals_per_formula_unit": {"C14H24N4": 1}, "dimensions_of_bonding": 0, "is_polar": false, "nearest_neighbours_Å": {"H–C": 1.09, "N–C": 1.29, "N–Co": 1.91, "Co–Br": 2.39, "H–Br": 2.7}, "neighbours": {"N1 and N2": "2 C (1 at 1.29 and 1 at 1.45 to 1.46 Å) (120 to 122° apart) and 1 Co at 1.91 Å", "H1, H2, H3, H4, H5, H6, H7, H8, H9, H10, H11 and H12": "1 C at 1.09 to 1.10 Å", "Co": "4 N at 1.91 Å and 2 Br at 2.39 Å [CoN₄Br₂ octahedron, angles 82 to 98°]", "C1 and C5": "3 H at 1.09 to 1.10 Å and 1 C at 1.48 Å", "C2 and C3": "1 N at 1.29 Å and 2 C at 1.47 to 1.48 Å", "C4 and C6": "2 H at 1.09 to 1.10 Å (107° apart), 1 N at 1.45 to 1.46 Å and 1 C at 1.51 Å (N–C–C 111 to 113°)", "C7": "2 H at 1.09 Å (107° apart) and 2 C at 1.51 Å (C–C–C 113°)", "Br1": "2 H at 2.70 Å (180° apart)", "Br2": "1 Co at 2.39 Å"}, "lowest_mixture_of_other_formulas": [{"formula": "NH4Br", "space_group": "P-43m", "share_of_atoms": 0.391, "formation_energy_eV_per_atom": -0.6, "structure_is_from": "the Materials Project"}, {"formula": "C", "share_of_atoms": 0.255}, {"formula": "CH4", "space_group": "I-43m", "share_of_atoms": 0.245, "formation_energy_eV_per_atom": -0.258, "structure_is_from": "the Materials Project"}, {"formula": "NH3", "space_group": "P2_13", "share_of_atoms": 0.087, "formation_energy_eV_per_atom": -0.365, "structure_is_from": "the Materials Project"}, {"formula": "Co", "share_of_atoms": 0.022}], "energy_above_that_mixture_meV_per_atom": 146}, "measured": ["Measured at 100 K: a = 7.389 Å, b = 7.516 Å, c = 8.193 Å, α = 84.65°, β = 84.76° and γ = 84.09° (El-Ghamry et al., Acta Crystallographica E, 2009; COD 2223867). The relaxed volume is 4.2% smaller. In the measured cell, the relaxed fractional coordinates put every atom but H within 0.15 Å of its measured place, and every H within 0.34 Å. A measured place of H is often rough, above all where it was found with X-rays, which hardly see H and put it too near the atom that it is bonded to.", "Measured: volume 9.76 Å³/atom (100 K, diffraction)."], "notes_on_the_results": {"notes": ["DFT reaches this structure both by itself and after a learned potential has taken the relaxation's first steps. No distortion of lower symmetry was looked for, except any that an order of spins or orbitals brings, so the crystal may be unstable against one.", "The strongest bonds, judged by their lengths, form separate CoC₁₄N₄H₂₄Br₂ groups and single Br atoms, and the shortest contact between those is H–H at 2.37 Å. That joins two of one kind of part, and not parts of different kinds. Between atoms other than H it is C–C at 3.33 Å.", "The formation energy is relative to N₂ molecules, H₂ molecules, ferromagnetic fcc Co (lower in r²SCAN+rVV10 than its usual form), graphite and solid Br₂.", "No moments survive from a start with parallel spins.", "The band gap is indirect, from the zone-boundary point k = (0, 0.5, 0.5) to the zone-boundary point k = (0, 0.5, 0). The least direct gap lies at a point near k = (−0.03, 0.37, 0.25). Here k is in the reciprocal axes of the conventional cell.", "In our tests on crystals of molecules, so narrow a gap in r²SCAN+rVV10 was typically 40 to 50% narrower than HSE06's."]}, "run_times": {"relaxation_and_ground_state": ["The learned potential PET-OMat, first guess at the structure, which DFT may not use (46 atoms): 30 s on 4 vCPUs (AMD EPYC).", "r²SCAN+rVV10 single point, 4 runs (46 atoms, 3×3×3 k-mesh, spin-polarised): 12 to 14 s each on 16 vCPUs (AMD EPYC), summing to 51 s.", "r²SCAN+rVV10 relaxation, 4 runs (46 atoms): from 16 s (24 k-points, 7 steps) to 31 s (3×3×3 k-mesh, 13 steps) on 16 vCPUs (AMD EPYC), summing to 94 s.", "r²SCAN+rVV10 single point with band energies, 3 runs (46 atoms, 24 k-points): from 8 s (bands at 15 k-points) to 15 s (bands at 68 k-points) on 16 vCPUs (AMD EPYC), summing to 36 s.", "Together these used 50 vCPU-minutes."]}}